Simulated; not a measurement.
{"formula": "Sr2CoNpO6", "space_group": "P2_1/c", "property": "refractive index and optical absorption", "method": {"name": "r²SCAN+U by independent particles, moved to HSE06's gap, without excitons, local fields, phonons or spin–orbit coupling", "program": "dft", "known_error": "We have no test on magnets, and in our tests on 54 other crystals with direct gaps over 1.2 eV, it missed the refractive index measured below the gap by 3% on average."}, "notes": ["In a magnet one shift for all transitions is crude, and those within an ion's own shell, which colour many such crystals, are missing. With Np, spin–orbit coupling could lower the edge by anything from almost nothing to about 1.2 eV, and no value from this spectrum is corrected for that. If p, d or f levels of Np form a band edge, spin–orbit coupling mixes them, which can brighten a weak or forbidden transition, though not one that parity forbids. r²SCAN+U misplaces the f levels of Np, so the transitions from or to them are unreliable.", "Spin–orbit coupling, which is left out, splits a partly filled f shell, and may change the gap and this spectrum markedly.", "The onsets share the error of HSE06's gap. We have no test on such magnets, and in our tests on four magnetic dioxides of actinides HSE06 missed the measured gap by 0.3 eV on average.", "The remaining notes are on the crystal's structure and ground state.", "A partly filled 5f shell has several states in r²SCAN, and a calculation can end in one that is up to 0.1 eV per atom above the lowest, with another gap and another ranking of the magnetic orders.", "The ground state's moments on neptunium are the spins alone, without the orbital moments that spin–orbit coupling brings. The real moments on neptunium, and their order, may be quite different, or they may vanish.", "r²SCAN puts the filled 5f levels of neptunium too high and the empty ones too low, so the real gap may be much wider than r²SCAN's, as it was by 1.5 to 2 eV in our tests of three dioxides.", "With spin–orbit coupling a gap in r²SCAN+U is usually too narrow, so it needn't be nearer the real one than the gap without.", "r²SCAN+U can choose the wrong magnetic order, or give one to a crystal that really has none."], "structure": {"cell": {"a": 5.765, "b": 5.795, "c": 9.97, "beta": 125.23}, "sites": [["Sr", "4e", 0.2423, 0.0332, 0.749], ["Co", "2a", 0, 0, 0], ["Np", "2d", 0.5, 0, 0.5], ["O", "4e", 0.1827, 0.2134, 0.465], ["O", "4e", 0.2492, 0.7178, 0.4615], ["O", "4e", 0.3221, 0.0167, 0.252]], "relaxed_in": "r²SCAN+U (U = 2.3 eV on Co)", "starting_structure": "a calculated one from the Alexandria database"}, "values": {"refractive_index_at_long_wavelengths": 2.17, "electronic_permittivity": 4.71, "refractive_index_at_589_nm": 2.27, "birefringence_at_long_wavelengths": 0.008, "birefringence_at_589_nm": 0.008, "abbe_number": 15, "onset_of_direct_absorption_at_1_per_μm_eV": 3.47, "onset_above_band_gap_eV": 0.42, "onset_of_direct_absorption_at_10_per_μm_eV": 3.56, "direct_absorption_at_589_nm_per_μm": 0, "efficiency_of_an_ideal_solar_cell_0.5_μm_thick_by_direct_absorption_percent": 1.3}, "ground_state": {"method": "r²SCAN+U", "program": "dft", "energy_above_hull_meV_per_atom": 0, "magnetic_order": "ferromagnetic"}, "notes_on_the_results": {"notes": ["Every transition is moved up by 1.05 eV, which makes the least direct gap 3.36 eV, as in HSE06. The band gap in HSE06 is 3.05 eV, and without a phonon or the flip of a spin nothing is absorbed between the two.", "The transition across r²SCAN+U's least direct gap, at Γ, is forbidden or nearly so: its Kane energy 2|p|²/m is under 0.01 eV. The first transition at that point whose mean Kane energy is 1 eV or more lies 0.80 eV higher.", "The polarisations' onsets lie close together: their spread, from where one reaches 1 per μm to where all do, is 0.02 eV.", "Up to 10 eV, the mean ε₂, smoothed by 0.1 eV, has peaks of 2.4 at 3.8 eV, 6.1 at 4.6 eV, 3.6 at 5.6 eV and 3.7 at 7.0 eV.", "Sunlight (AM1.5G) offers 1.6 mA/cm² above the band gap of 3.05 eV, of which a film 500 nm thick on a mirror, with no reflection at its front, absorbs 0.5 by direct transitions. With only the radiative loss of a perfect absorber with that gap, a film's efficiency would be 1.3%."]}, "run_times": {"this_property": ["HSE06 single point with band energies, 2 runs (20 atoms, 36 k-points, bands at 7 k-points, spin-polarised): 13 min each on 16 vCPUs (Intel Xeon).", "PBEsol+U single point, 2 runs (20 atoms, 8 k-points, spin-polarised): 24 to 44 s each on 4 vCPUs (Intel Xeon).", "PBEsol+U search for the lowest filling of the orbitals (20 atoms, 8 k-points, spin-polarised, light settings): 9.1 min on 4 vCPUs (Intel Xeon).", "r²SCAN+U single point with independent-particle optics, 2 runs (20 atoms, 160 k-points, spin-polarised): 2.3 min (1 k-point for the optics, 83 empty bands) and 24 min (113 empty bands, k·p interpolation between the k-points) on 16 vCPUs (Intel Xeon).", "Together these used 14 vCPU-hours."]}}